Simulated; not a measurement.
{"series": "Ions by the loss of Cl from MCl2Br3, in the gas", "what_changes": "the central atom, M", "about": "These values are gathered from the members' own records, and the series may have further members that aren't given here. A pair of members is compared in the methods that have both. The methods disagree on it if two put it in opposite orders, each by more than any stated margin, and it's otherwise too close to tell if one is within that margin. Signs are counted likewise. A percentage is null where the mean size is within the margin. Agreement between methods doesn't show that they're right.", "quantities": [{"quantity": "the threshold at 0 K of dissociative attachment, with the electron on what is lost, in eV", "methods_and_checks": ["A threshold is the least energy that an electron has to bring for the parts at rest, with no barrier or resonance calculated, and a negative one means that the step gives out energy. Single points in PySCF, in a triple-zeta basis with diffuse functions (quadruple zeta for CCSD(T)), on ωB97X-D3(BJ) structures, with a shared spin–orbit shift and, unless the value is vertical, zero-point energy. A member may never have been made. Each ion has the lowest form that any start reached. Other isomers weren't searched for, and may lie lower. Thresholds of attachment aren't checked against measurements."], "members": [{"member": "e⁻ + TaCl2Br3 → TaClBr3 + Cl⁻", "ωB97M-V": -0.16, "PBE0-D3(BJ)": 0.04, "r²SCAN-D4": 0.12, "B2GP-PLYP-D3(BJ)": 0.16, "CCSD(T)": -0.01}, {"member": "e⁻ + MoCl2Br3 → MoClBr3 + Cl⁻", "ωB97M-V": -1.92, "PBE0-D3(BJ)": -1.68, "r²SCAN-D4": -1.56, "B2GP-PLYP-D3(BJ)": -1.47, "CCSD(T)": -1.68}, {"member": "e⁻ + WCl2Br3 → WClBr3 + Cl⁻", "ωB97M-V": -1.02, "PBE0-D3(BJ)": -0.8, "r²SCAN-D4": -0.73, "B2GP-PLYP-D3(BJ)": -0.67, "CCSD(T)": -0.87}], "agreement": {"margin": 0.05, "all methods": {"on_each_member's_sign": {"agree": 2, "disagree": 1}, "on_each_pair's_order": {"agree": 3, "disagree": 0}}, "PBE0-D3(BJ) against ωB97M-V": {"on_each_member's_sign": {"agree": 2, "disagree": 0, "too_close_to_tell": 1}, "on_each_pair's_order": {"agree": 3, "disagree": 0}, "mean_difference": 0.22, "mean_absolute_difference_as_percent_of_the_mean_size": 21.3, "mean_absolute_difference_in_changes_between_members_as_percent_of_their_mean_size": 2.3}, "r²SCAN-D4 against ωB97M-V": {"on_each_member's_sign": {"agree": 2, "disagree": 1}, "on_each_pair's_order": {"agree": 3, "disagree": 0}, "mean_difference": 0.31, "mean_absolute_difference_as_percent_of_the_mean_size": 30.0, "mean_absolute_difference_in_changes_between_members_as_percent_of_their_mean_size": 4.5}, "B2GP-PLYP-D3(BJ) against ωB97M-V": {"on_each_member's_sign": {"agree": 2, "disagree": 1}, "on_each_pair's_order": {"agree": 3, "disagree": 0}, "mean_difference": 0.373, "mean_absolute_difference_as_percent_of_the_mean_size": 36.1, "mean_absolute_difference_in_changes_between_members_as_percent_of_their_mean_size": 7.4}, "CCSD(T) against ωB97M-V": {"on_each_member's_sign": {"agree": 2, "disagree": 0, "too_close_to_tell": 1}, "on_each_pair's_order": {"agree": 3, "disagree": 0}, "mean_difference": 0.18, "mean_absolute_difference_as_percent_of_the_mean_size": 17.4, "mean_absolute_difference_in_changes_between_members_as_percent_of_their_mean_size": 5.1}}}, {"quantity": "the threshold at 0 K of dissociative ionisation, in eV", "methods_and_checks": ["A threshold is the least energy that an electron has to bring for the parts at rest, with no barrier or resonance calculated, and a negative one means that the step gives out energy. Single points in PySCF, in a triple-zeta basis with diffuse functions (quadruple zeta for CCSD(T)), on ωB97X-D3(BJ) structures, with a shared spin–orbit shift and, unless the value is vertical, zero-point energy. A member may never have been made. Each ion has the lowest form that any start reached. Other isomers weren't searched for, and may lie lower. The check that follows covers only the members that are marked as within it. On 16 measured thresholds of dissociative ionisation (of halomethanes, three hydrides and three carbonyls), ωB97M-V is off by a mean of 0.25 eV (2.1%), which passes the limit of 3% that was set beforehand, as do its trends."], "members": [{"member": "e⁻ + TaCl2Br3 → TaClBr3⁺ + Cl + 2 e⁻", "ωB97M-V": 10.53, "PBE0-D3(BJ)": 10.5, "r²SCAN-D4": 10.52, "B2GP-PLYP-D3(BJ)": 10.45, "CCSD(T)": 10.45}, {"member": "e⁻ + MoCl2Br3 → MoClBr3⁺ + Cl + 2 e⁻", "ωB97M-V": 10.37, "PBE0-D3(BJ)": 10.33, "r²SCAN-D4": 10.32, "B2GP-PLYP-D3(BJ)": 10.25, "CCSD(T)": 10.32}, {"member": "e⁻ + WCl2Br3 → WClBr3⁺ + Cl + 2 e⁻", "ωB97M-V": 10.62, "PBE0-D3(BJ)": 10.57, "r²SCAN-D4": 10.56, "B2GP-PLYP-D3(BJ)": 10.51, "CCSD(T)": 10.54}], "agreement": {"margin": 0.05, "all methods": {"on_each_member's_sign": {"agree": 3, "disagree": 0}, "on_each_pair's_order": {"agree": 2, "disagree": 0, "too_close_to_tell": 1}}, "PBE0-D3(BJ) against ωB97M-V": {"on_each_member's_sign": {"agree": 3, "disagree": 0}, "on_each_pair's_order": {"agree": 3, "disagree": 0}, "mean_difference": -0.04, "mean_absolute_difference_as_percent_of_the_mean_size": 0.4, "mean_absolute_difference_in_changes_between_members_as_percent_of_their_mean_size": 8.0}, "r²SCAN-D4 against ωB97M-V": {"on_each_member's_sign": {"agree": 3, "disagree": 0}, "on_each_pair's_order": {"agree": 2, "disagree": 0, "too_close_to_tell": 1}, "mean_difference": -0.04, "mean_absolute_difference_as_percent_of_the_mean_size": 0.4, "mean_absolute_difference_in_changes_between_members_as_percent_of_their_mean_size": 20.0}, "B2GP-PLYP-D3(BJ) against ωB97M-V": {"on_each_member's_sign": {"agree": 3, "disagree": 0}, "on_each_pair's_order": {"agree": 3, "disagree": 0}, "mean_difference": -0.103, "mean_absolute_difference_as_percent_of_the_mean_size": 1.0, "mean_absolute_difference_in_changes_between_members_as_percent_of_their_mean_size": 16.0}, "CCSD(T) against ωB97M-V": {"on_each_member's_sign": {"agree": 3, "disagree": 0}, "on_each_pair's_order": {"agree": 3, "disagree": 0}, "mean_difference": -0.07, "mean_absolute_difference_as_percent_of_the_mean_size": 0.7, "mean_absolute_difference_in_changes_between_members_as_percent_of_their_mean_size": 12.0}}}, {"quantity": "the threshold at 0 K of dissociative attachment, with the electron on what remains, in eV", "methods_and_checks": ["A threshold is the least energy that an electron has to bring for the parts at rest, with no barrier or resonance calculated, and a negative one means that the step gives out energy. Single points in PySCF, in a triple-zeta basis with diffuse functions (quadruple zeta for CCSD(T)), on ωB97X-D3(BJ) structures, with a shared spin–orbit shift and, unless the value is vertical, zero-point energy. A member may never have been made. Each ion has the lowest form that any start reached. Other isomers weren't searched for, and may lie lower. Thresholds of attachment aren't checked against measurements."], "members": [{"member": "e⁻ + TaCl2Br3 → TaClBr3⁻ + Cl", "ωB97M-V": 1.27, "PBE0-D3(BJ)": 1.57, "r²SCAN-D4": 1.78, "B2GP-PLYP-D3(BJ)": 1.75, "CCSD(T)": 1.46}, {"member": "e⁻ + MoCl2Br3 → MoClBr3⁻ + Cl", "note": "CCSD(T) is unsure, since its triples move it by 0.90 eV for this value.", "ωB97M-V": -1.37, "PBE0-D3(BJ)": -0.94, "r²SCAN-D4": -0.59, "B2GP-PLYP-D3(BJ)": -0.63, "CCSD(T)": -1.05}, {"member": "e⁻ + WCl2Br3 → WClBr3⁻ + Cl", "note": "CCSD(T) is unsure, since its triples move it by 0.64 eV for this value.", "ωB97M-V": 0.13, "PBE0-D3(BJ)": 0.49, "r²SCAN-D4": 0.77, "B2GP-PLYP-D3(BJ)": 0.68, "CCSD(T)": 0.29}], "agreement": {"margin": 0.05, "all methods": {"on_each_member's_sign": {"agree": 3, "disagree": 0}, "on_each_pair's_order": {"agree": 3, "disagree": 0}}, "PBE0-D3(BJ) against ωB97M-V": {"on_each_member's_sign": {"agree": 3, "disagree": 0}, "on_each_pair's_order": {"agree": 3, "disagree": 0}, "mean_difference": 0.363, "mean_absolute_difference_as_percent_of_the_mean_size": 39.4, "mean_absolute_difference_in_changes_between_members_as_percent_of_their_mean_size": 4.9}, "r²SCAN-D4 against ωB97M-V": {"on_each_member's_sign": {"agree": 3, "disagree": 0}, "on_each_pair's_order": {"agree": 3, "disagree": 0}, "mean_difference": 0.643, "mean_absolute_difference_as_percent_of_the_mean_size": 69.7, "mean_absolute_difference_in_changes_between_members_as_percent_of_their_mean_size": 10.2}, "B2GP-PLYP-D3(BJ) against ωB97M-V": {"on_each_member's_sign": {"agree": 3, "disagree": 0}, "on_each_pair's_order": {"agree": 3, "disagree": 0}, "mean_difference": 0.59, "mean_absolute_difference_as_percent_of_the_mean_size": 63.9, "mean_absolute_difference_in_changes_between_members_as_percent_of_their_mean_size": 9.8}, "CCSD(T) against ωB97M-V": {"on_each_member's_sign": {"agree": 3, "disagree": 0}, "on_each_pair's_order": {"agree": 3, "disagree": 0}, "mean_difference": 0.223, "mean_absolute_difference_as_percent_of_the_mean_size": 24.2, "mean_absolute_difference_in_changes_between_members_as_percent_of_their_mean_size": 6.1}}}]}